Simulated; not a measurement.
{"formula": "Co5Ir", "space_group": "Pmmn", "property": "plasma frequency and Fermi velocity", "method": {"name": "r²SCAN", "program": "The DFT code and BoltzTraP2 26.3.1", "known_error": "In our tests on 28 metals, its plasma frequencies missed the measured ones by 13% in the median and were mostly too high, most of all in the magnets Fe and FeSn, at 1.7 and 2.6 times the measured."}, "notes": ["BoltzTraP2 interpolated the bands from 4329 irreducible k-points. The sums over the Fermi surface are at 300 K, without spin–orbit coupling. The plasma frequency is Drude's, unscreened. All electrons are taken to have one mean free path λ, which isn't calculated. Correlations that make electrons heavier are left out.", "These are the figures of the magnetic order that is given, and can change much with that order.", "The remaining notes are on the crystal's structure and ground state.", "r²SCAN puts the magnetic metals Cr, Fe and Co too low in energy beside many of their compounds, so one that has been made can seem unstable, most of all where that element is among its competing phases.", "The magnetic orders were compared without spin–orbit coupling, which is strong on Ir, and can change which is lowest.", "r²SCAN can give a metal moments that are too large, or that the real one lacks, and can choose the wrong order."], "structure": {"origin_choice": 2, "cell": {"a": 3.587, "b": 7.627, "c": 5.1}, "sites": [["Co", "2a", 0.25, 0.25, 0.124], ["Co", "4e", 0.25, 0.5814, 0.1189], ["Co", "4e", 0.25, 0.5834, 0.6339], ["Ir", "2a", 0.25, 0.25, 0.6234]], "relaxed_in": "r²SCAN", "starting_structure": "a calculated one from the Alexandria database"}, "values": {"plasma_frequency_eV": 5.66, "rms_fermi_velocity_1e5_m_per_s": 4.61, "resistivity_times_mean_free_path_1e-16_ohm_m2": 8.29, "lowest_plasma_frequency_eV": 5.61, "highest_plasma_frequency_eV": 5.76, "resistivity_times_mean_free_path_along_best_axis_1e-16_ohm_m2": 7.6, "resistivity_times_mean_free_path_along_worst_axis_1e-16_ohm_m2": 8.88, "spin_polarisation_of_current_percent": 15}, "ground_state": {"method": "r²SCAN", "program": "dft", "energy_above_hull_meV_per_atom": 15, "magnetic_order": "ferromagnetic"}, "notes_on_the_results": {"notes": ["The plasma frequency is 5.76 eV along b, 5.62 along c and 5.61 along a, with a root mean square of 5.66.", "The resistivity times λ is 7.60 × 10⁻¹⁶ Ω m² along a, 8.50 along b and 8.88 along c, with a harmonic mean of 8.29.", "The mean plasma frequency is 4.30 eV for the majority spin and 3.68 eV for the minority spin, which add in squares. In these sums the two spins have 0.11 and 0.56 states per eV and atom, with root-mean-square velocities of 8.53 and 3.29 × 10⁵ m/s. With one relaxation time, the current's spin polarisation is 15%, in favour of the majority spin."]}, "run_times": {"this_property": ["r²SCAN single point with band energies, 32 runs (12 atoms, 630 k-points, spin-polarised): from 20 s to 2.2 min (both of those: bands at 160 k-points) on 16 vCPUs, summing to 27 min.", "BoltzTraP2, band interpolation and Boltzmann transport, 4 runs (12 atoms): from 26 s (27 bands, 108 irreducible k-points) to 42 s (27 bands, 1,612 irreducible k-points) on 4 vCPUs (AMD EPYC), summing to 2.3 min.", "BoltzTraP2, band interpolation and Boltzmann transport (12 atoms, 27 bands, 4,329 irreducible k-points): 1.8 min on 32 vCPUs (AMD EPYC).", "Together these used 8.2 vCPU-hours."]}}